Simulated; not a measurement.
{"title": "an adsorbed TiF₂ taking F from the terrace, and leaving as TiF₃, on Ti(0001) with 1 F on the cell's terrace", "sort": "a metal adatom's uptake of a ligand, and its desorption", "process": "chemical etching, by neutral molecules or atoms in a vacuum, with no ions, light or solvent", "equation": "*TiF₂ + *F → TiF₃(g)", "notation": "A star marks an atom or group that is bound to the metal, and (g) one molecule in the gas. The adatom is written with every ligand that touches it, whether or not that also touches the terrace.", "surface": "Ti(0001), with one Ti adatom as *TiF₂, and 1 further F on the terrace in each cell (0.8 per nm²). A learned potential relaxed 240 arrangements, and DFT 3 of the lowest that have just those ligands on the adatom, a further F near it and a whole terrace. The lowest that kept those ligands and the terrace in DFT is used, and another form may be lower.", "series": [{"series": "A metal's adatom takes a ligand from the terrace and desorbs (the element that it takes: F; the atoms of that element that it already has: 2; its other ligands, which are O atoms: 0; the atoms of that element on the cell's terrace: 1)", "what_changes": "the metal and its face", "here": "Ti on Ti(0001)"}, {"series": "A metal's adatom takes a ligand from the terrace and desorbs (the metal and its face: Ti on Ti(0001); the atoms of that element that it already has: 2; its other ligands, which are O atoms: 0; the atoms of that element on the cell's terrace: 1)", "what_changes": "the element that it takes", "here": "F"}, {"series": "A metal's adatom takes a ligand from the terrace and desorbs (the metal and its face: Ti on Ti(0001); the element that it takes: F; its other ligands, which are O atoms: 0; the atoms of that element on the cell's terrace: 1)", "what_changes": "the atoms of that element that it already has", "here": 2}, {"series": "A metal's adatom takes a ligand from the terrace and desorbs (the metal and its face: Ti on Ti(0001); the element that it takes: F; the atoms of that element that it already has: 2; its other ligands, which are O atoms: 0)", "what_changes": "the atoms of that element on the cell's terrace", "here": 1}], "method": {"slab": "The slab was cut from the bulk crystal, with 4 atomic layers. The lowest 2 are held at the bulk's places. For this record DFT relaxed all but the 32 held atoms of the slab's 68 (Ti₆₅F₃), in a periodic cell of 11.71 by 11.71 Å at 120° (1.19 nm²) that is 22.5 Å high.", "dft": "Plane-wave PAW DFT, with a cutoff of 570 eV (around which the plane waves fade out), a 3×3 mesh of k-points centred on Γ, Gaussian smearing of 0.2 eV and a dipole correction. Each gas is one molecule in a box, at the same cutoff. Structures were converged on r²SCAN+rVV10's own forces, to 0.03 eV/Å unless a doubt says otherwise, by our optimiser, in which a learned potential only chooses the next point. Each energy is then a single point with a search for lower electronic states, magnetic ones included. That search keeps the metal's magnetic order.", "search": "Paths were searched with the potential PET-MAD (PET-MAD-S 1.6, learned from r²SCAN without spin), with D3(BJ) added. From 2 choices of reacting atoms it relaxed 102 poses with the bonds half made, tried to climb from 10 of them to saddles, and drove the bonds from 10 other starts, and found 11 paths, repeats included. The choices were of these sorts: with F pulled along the terrace; with F pulled off the terrace. 5 of the lowest paths were then tried in DFT. The record gives the lowest, preferring those without side reactions. Each saddle has a negative curvature in DFT, and was followed down on both sides. A lower path, or another reaction altogether, may exist. Beside those counts, a second search from 29 new starts, with another learned potential, offered DFT two further paths. The path that is given came from it. A further search with the first potential set a terrace's F down all around the group, and pulled it in from 8 places where it came to rest. That gave no path, or none that looked clearly better, for DFT to follow. Lastly, a learned potential tried 247 hops, turns and uptakes, in search of a lower route, with any minima that the terrace's symmetry or an exchange of like atoms relates taken as one. That gave none that DFT confirmed as clearly lower.", "zero_point_terms": "They are harmonic, from the vibrations of 9 atoms at and around the reacting bonds, with all the others held.", "warnings": "The optimiser's points go through the program's interface for dynamics, which can warn of a trajectory's energy whenever the search jumps to an unrelated structure. A real change of electronic state at a given structure shows against its single point, and is then listed as a doubt."}, "known_errors": ["This sort of step hasn't been checked against measurements. In a related check of 14 measured bonds of H, O, Cl and I atoms to metals, r²SCAN+rVV10 overbound by a mean 12% (28% in the four with a halogen), where RPBE erred by 5%.", "In 25 such steps whose site and path were searched again, from other seeds and harder, the barrier moved by a mean 0.09 eV (16%). It fell by 0.1 to 0.2 eV in four, and rose by 0.1 to 0.5 eV in six. ", "Energies are electronic ones, extrapolated to no smearing, with no zero-point, thermal or entropy terms and no spin–orbit coupling. They hold for this slab and coverage, and the slab's size wasn't varied for this case.", "The adatom stands for one that a step edge, an ion or earlier etching has supplied, and the cost of making it isn't included. Real metals often etch through a thicker reacted layer, or as dimers and trimers, which weren't calculated."], "doubts": ["The leaving molecule has an open shell, for which semilocal DFT without spin–orbit coupling is less sure. That bears only on the energies to the gas."], "reacting_bonds": {"mechanism_searched": "The adatom binds one more F, which may also stay bound to the terrace. The path ends at the adsorbed TiF₃, if that has a minimum, and the desorption is then given only as an energy.", "bonds_to_form": ["Ti65–F68"], "bonds_free_to_break_or_stay": ["Ti62–F68", "Ti57–F68"]}, "outcome": "Two saddles were found on the path. The step's largest rise is from the surface before the step to the products apart. At the path's end the new ligand is on 2 terrace atoms.", "values": [{"quantity": "barrier", "definition": "The energy of saddle 2 less that of the surface before the step. It's the path's largest rise from a minimum to a later saddle. The path itself starts 0.13 eV above the latter, and no barrier between those two was calculated.", "eV": {"r²SCAN+rVV10": 0.63, "rev-vdW-DF2": 0.67, "RPBE": 0.61}, "agreement": "The slab's 2 methods with dispersion span 0.04 eV, or 6% of r²SCAN+rVV10's value.", "zero_point_term_to_add_eV": {"r²SCAN+rVV10": -0.02}}, {"quantity": "reverse barrier", "definition": "The energy of saddle 2 less that of the path's end. It's the largest such rise on the way back from the path's end, from a minimum that has the new bond, and before any clearly lower one that lacks it.", "eV": {"r²SCAN+rVV10": 0.1, "rev-vdW-DF2": 0.12, "RPBE": 0.08}, "agreement": "The slab's 2 methods with dispersion span 0.02 eV.", "zero_point_term_to_add_eV": {"r²SCAN+rVV10": -0.01}}, {"quantity": "largest rise", "definition": "Each method's own largest rise from one state to a later one, between the reactants and the products, among the states that it calculated. In r²SCAN+rVV10 it's from the surface before the step to the products apart.", "eV": {"r²SCAN+rVV10": 4.21, "rev-vdW-DF2": 4.32, "RPBE": 2.92}, "agreement": "The slab's 2 methods with dispersion span 0.11 eV, or 3% of r²SCAN+rVV10's value.", "zero_point_term_to_add_eV": {"r²SCAN+rVV10": -0.05}}, {"quantity": "reaction energy", "definition": "The energy of the products apart less that of the surface before the step. It's negative where the step releases energy. The surface after was relaxed from this path's end, and may not be in its lowest form.", "eV": {"r²SCAN+rVV10": 4.21, "rev-vdW-DF2": 4.32, "RPBE": 2.92}, "agreement": "The slab's 2 methods with dispersion agree on the sign, and span 0.11 eV, or 3% of r²SCAN+rVV10's value. RPBE, without dispersion, has the same sign as r²SCAN+rVV10.", "zero_point_term_to_add_eV": {"r²SCAN+rVV10": -0.05}}, {"quantity": "reaction energy before anything leaves", "definition": "The energy of the path's end less that of the surface before the step. The path's end may not be the adsorbed product's lowest form.", "eV": {"r²SCAN+rVV10": 0.53, "rev-vdW-DF2": 0.55, "RPBE": 0.53}, "zero_point_term_to_add_eV": {"r²SCAN+rVV10": -0.01}}, {"quantity": "desorption energy of what leaves", "definition": "The energy of the products apart less that of the path's end. It includes the surface's relaxation afterwards, and no barrier to it was searched for. The path's end may not be the adsorbed product's lowest form.", "eV": {"r²SCAN+rVV10": 3.68, "rev-vdW-DF2": 3.77, "RPBE": 2.39}, "agreement": "The slab's 2 methods with dispersion agree on the sign, and span 0.09 eV, or 2% of r²SCAN+rVV10's value. RPBE, without dispersion, has the same sign as r²SCAN+rVV10.", "zero_point_term_to_add_eV": {"r²SCAN+rVV10": -0.04}}], "rate_constants": {"about": "log₁₀ of rates in s⁻¹ over one saddle at one site, by harmonic transition-state theory. Each takes its method's energies, and r²SCAN+rVV10's quantum vibrations of the atoms that the zero-point terms cover, with those under 50 cm⁻¹ raised to that. The spread is that of the methods with dispersion. It isn't the whole error, since tunnelling, other paths, anharmonic motion and the other atoms' entropy are left out. None is given where a barrier is too low for the theory, or from a molecule that the method binds by under 3kT. They haven't been checked against measurements, and aren't rates of growth or etching.", "tables": [{"of": "From the surface before the step over saddle 2. The products lie above this saddle, so the whole step can be far slower.", "rates": [{"celsius": 25, "log10_per_second": {"r²SCAN+rVV10": 2.5, "rev-vdW-DF2": 1.8, "RPBE": 2.9}, "spread_in_decades": 0.7}, {"celsius": 250, "log10_per_second": {"r²SCAN+rVV10": 7.0, "rev-vdW-DF2": 6.6, "RPBE": 7.3}, "spread_in_decades": 0.4}, {"celsius": 600, "log10_per_second": {"r²SCAN+rVV10": 9.4, "rev-vdW-DF2": 9.2, "RPBE": 9.6}, "spread_in_decades": 0.2}]}, {"of": "Backwards from the path's end over saddle 2.", "rates": [{"celsius": 25, "log10_per_second": {"r²SCAN+rVV10": 11.2, "rev-vdW-DF2": 10.8, "RPBE": 11.5}, "spread_in_decades": 0.4}, {"celsius": 250, "log10_per_second": {"r²SCAN+rVV10": 11.9, "rev-vdW-DF2": 11.7, "RPBE": 12.1}, "spread_in_decades": 0.2}, {"celsius": 600, "log10_per_second": {"r²SCAN+rVV10": 12.3, "rev-vdW-DF2": 12.1, "RPBE": null}, "spread_in_decades": 0.2}]}]}, "notes": ["Where two minima follow each other on the path, the saddle between them wasn't located. They can differ in conformation or in bonding.", "A separate search found no form of the adsorbed product that lies more than 0.05 eV below the path's end in r²SCAN+rVV10.", "rev-vdW-DF2's values are less sure, since the program warned of the surface before the step, saddle 1, intermediate 2, saddle 2, the path's end and the surface after the step (unconfirmed state).", "In rev-vdW-DF2 the atoms' moments differ much from r²SCAN+rVV10's in the surface before the step, saddle 1, intermediate 2, saddle 2, the path's end and the surface after the step.", "In RPBE the atoms' moments differ much from r²SCAN+rVV10's in the surface before the step, saddle 1, intermediate 2, saddle 2, the path's end and the surface after the step."], "states": {"about": "All of these are r²SCAN+rVV10's, unless a key names another method. An atom's number is its place in the cell, and a bonded neighbour is any atom within about 1.3 times the sum of the covalent radii, which at a saddle can be a mere contact. Energies count from the surface before the step, with any arriving gas far away. An imaginary wavenumber is from DFT's curvature along a direction that the optimiser's model gave, so its size is a lower limit. Bader's charges are left out where their basins were doubtful, and on a slab with covalent bonds between like atoms, where their signs can mislead. Löwdin's are on another scale, and are too positive by the electrons that their orbitals miss, as their mean shows. Atoms' moments are Hirshfeld's. Where a molecule has no bound empty level, its LUMO is a state of its box. A d band's centre is taken from 10 eV below the Fermi level to 5 eV above. The dipole is the whole cell's, and is positive where its positive end is on top.", "in_order": [{"state": "the surface before the step", "is": "a minimum", "energy_eV": 0.0, "lengths_Å": {"Ti65–F68": 4.4, "Ti62–F68": 2.08, "Ti57–F68": 2.06}, "bonded_neighbours_Å": {"Ti57": "F68 2.06, 9 Ti at 2.77 to 3.01", "Ti62": "F68 2.08, 9 Ti at 2.76 to 3.08", "Ti65": "F66 1.97, F67 2.02, Ti59 2.33, Ti55 3.03, Ti58 3.07, Ti54 3.19, Ti63 3.22", "F68": "Ti57 2.06, Ti62 2.08, Ti58 2.10"}, "loewdin_charges_e": {"Ti57": 0.35, "Ti62": 0.33, "Ti65": 0.6, "F68": -0.5, "mean of all atoms": 0.16}, "moments_muB": {"cell": 6.15, "Ti57": -0.92, "Ti62": -0.99, "Ti65": 0.85, "F68": -0.05}, "work_function_eV": 3.84, "d_band_centres_from_the_fermi_level_eV": {"Ti57": 0.93, "Ti62": 0.95, "Ti65": 1.01}, "cell's_moment_by_method_muB": {"r²SCAN+rVV10": 6.2, "rev-vdW-DF2": 11.0, "RPBE": 7.7}, "dipole_e_Å": 0.17}, {"state": "the path's start", "is": "a minimum", "energy_eV": 0.13, "lengths_Å": {"Ti65–F68": 4.36, "Ti62–F68": 2.1, "Ti57–F68": 2.09}, "other_bonds_since_the_reactants": "Ti58–F67 parted"}, {"state": "saddle 1", "is": "a saddle", "energy_eV": 0.4, "lengths_Å": {"Ti65–F68": 3.84, "Ti62–F68": 2.02, "Ti57–F68": 2.93}, "angles_deg": {"Ti62–F68–Ti65": 129, "Ti57–F68–Ti65": 130}, "imaginary_wavenumber_per_cm": 128, "bonded_neighbours_Å": {"Ti57": "9 Ti at 2.77 to 3.06", "Ti62": "F68 2.02, 9 Ti at 2.76 to 3.05", "Ti65": "F67 1.96, F66 1.97, Ti59 2.37, Ti55 3.07, Ti63 3.09, Ti54 3.39, Ti58 3.40", "F68": "Ti62 2.02, Ti58 2.03"}, "loewdin_charges_e": {"Ti57": 0.27, "Ti62": 0.34, "Ti65": 0.66, "F68": -0.52, "mean of all atoms": 0.16}, "moments_muB": {"cell": 5.58, "Ti57": -1.3, "Ti62": -1.0, "Ti65": 0.9, "F68": -0.05}, "work_function_eV": 3.91, "dipole_e_Å": 0.12, "other_bonds_since_the_reactants": "Ti58–F67 parted"}, {"state": "intermediate 1", "is": "a minimum", "energy_eV": 0.29, "lengths_Å": {"Ti65–F68": 3.6, "Ti62–F68": 2.06, "Ti57–F68": 3.49}, "other_bonds_since_the_reactants": "Ti63–F68 formed, and Ti58–F67 parted"}, {"state": "intermediate 2", "is": "a minimum", "energy_eV": 0.28, "lengths_Å": {"Ti65–F68": 3.58, "Ti62–F68": 2.11, "Ti57–F68": 3.68}, "bonded_neighbours_Å": {"Ti57": "9 Ti at 2.76 to 3.10", "Ti62": "F68 2.11, 9 Ti at 2.80 to 3.07", "Ti65": "F66 1.96, F67 2.01, Ti59 2.34, Ti55 3.00, Ti64 3.10, Ti60 3.18, Ti63 3.33", "F68": "Ti58 2.10, Ti62 2.11, Ti63 2.11"}, "loewdin_charges_e": {"Ti57": 0.21, "Ti62": 0.34, "Ti65": 0.61, "F68": -0.52, "mean of all atoms": 0.16}, "moments_muB": {"cell": 5.3, "Ti57": -1.5, "Ti62": -1.2, "Ti65": 0.85, "F68": -0.07}, "work_function_eV": 3.84, "dipole_e_Å": 0.17, "other_bonds_since_the_reactants": "Ti63–F68 and Ti64–F67 formed, and Ti58–F67 parted"}, {"state": "saddle 2", "is": "a saddle", "energy_eV": 0.63, "lengths_Å": {"Ti65–F68": 2.68, "Ti62–F68": 3.01, "Ti57–F68": 4.09}, "angles_deg": {"Ti62–F68–Ti65": 146, "Ti57–F68–Ti65": 129}, "imaginary_wavenumber_per_cm": 143, "bonded_neighbours_Å": {"Ti57": "9 Ti at 2.74 to 3.07", "Ti62": "9 Ti at 2.76 to 3.05", "Ti65": "F66 1.96, F67 2.06, Ti59 2.34, Ti55 3.03, Ti64 3.14, Ti63 3.21, Ti58 3.24, Ti60 3.32, Ti54 3.42", "F68": "Ti58 2.02, Ti63 2.09"}, "loewdin_charges_e": {"Ti57": 0.21, "Ti62": 0.23, "Ti65": 0.68, "F68": -0.54, "mean of all atoms": 0.16}, "moments_muB": {"cell": 5.39, "Ti57": -1.48, "Ti62": -1.35, "Ti65": 0.89, "F68": -0.05}, "work_function_eV": 3.88, "dipole_e_Å": 0.14, "other_bonds_since_the_reactants": "Ti63–F68 and Ti64–F67 formed, and Ti58–F67 parted"}, {"state": "the path's end", "is": "a minimum", "energy_eV": 0.53, "lengths_Å": {"Ti65–F68": 2.14, "Ti62–F68": 3.46, "Ti57–F68": 4.33}, "bonded_neighbours_Å": {"Ti57": "9 Ti at 2.74 to 3.05", "Ti62": "9 Ti at 2.74 to 3.07", "Ti65": "F66 1.96, F68 2.14, F67 2.15, Ti59 2.35, Ti55 3.04, Ti58 3.10, Ti63 3.11, Ti64 3.19, Ti54 3.36", "F68": "Ti58 2.06, Ti65 2.14, Ti63 2.19"}, "loewdin_charges_e": {"Ti57": 0.22, "Ti62": 0.2, "Ti65": 0.73, "F68": -0.53, "mean of all atoms": 0.16}, "moments_muB": {"cell": 5.38, "Ti57": -1.46, "Ti62": -1.39, "Ti65": 0.87, "F68": -0.03}, "work_function_eV": 3.89, "dipole_e_Å": 0.14, "other_bonds_since_the_reactants": "Ti63–F68 and Ti64–F67 formed, and Ti58–F67 parted"}, {"state": "the surface after the step", "is": "a minimum", "bonded_neighbours_Å": {"Ti57": "9 Ti at 2.77 to 2.93", "Ti62": "9 Ti at 2.77 to 2.93"}, "loewdin_charges_e": {"Ti57": 0.2, "Ti62": 0.2, "mean of all atoms": 0.18}, "moments_muB": {"cell": 0.58, "Ti57": -1.5, "Ti62": -1.5}, "work_function_eV": 4.06, "cell's_moment_by_method_muB": {"r²SCAN+rVV10": 0.6, "rev-vdW-DF2": 13.9, "RPBE": 1.9}, "dipole_e_Å": 0.01}, {"state": "the leaving gas", "is": "a molecule of TiF₃", "lengths_Å": {"Ti65–F68": 1.77}, "bonded_neighbours_Å": {"Ti65": "F66 1.77, F67 1.77, F68 1.77", "F68": "Ti65 1.77"}, "bader_charges_e": {"Ti65": 1.99, "F68": -0.66}, "loewdin_charges_e": {"Ti65": 1.46, "F68": -0.46, "mean of all atoms": 0.02}, "moments_muB": {"molecule": 1.0, "Ti65": 0.99}, "homo_lumo_gap_eV": {"r²SCAN+rVV10": 2.22}}]}, "structures": {"about": "Positions in Å of the reacting groups and the atoms that hold them, with the vacuum along +z. The minima and saddles are r²SCAN+rVV10's. The slab is periodic in its plane, so two bonded atoms may be printed a cell apart.", "the path's start": "Ti54 3.04 3.44 12.94; Ti55 1.66 5.92 13.42; Ti57 7.31 0.86 13.07; Ti58 5.79 3.43 13.02; Ti59 4.38 5.90 12.45; Ti60 2.93 8.41 12.93; Ti62 8.75 3.41 12.96; Ti63 7.13 5.99 13.33; Ti64 5.81 8.42 12.95; Ti65 4.41 5.83 14.80; F66 2.50 5.89 15.26; F67 6.35 5.70 15.18; F68 7.28 2.60 14.22", "saddle 1": "Ti54 3.00 3.45 12.94; Ti55 1.65 5.93 13.42; Ti57 7.31 0.80 13.06; Ti58 5.76 3.45 12.96; Ti59 4.39 5.88 12.46; Ti60 2.96 8.40 12.93; Ti62 8.75 3.49 12.96; Ti63 7.12 5.94 13.45; Ti64 5.84 8.38 12.97; Ti65 4.37 5.91 14.84; F66 2.45 5.94 15.27; F67 6.28 5.96 15.29; F68 7.27 3.45 14.33", "saddle 2": "Ti54 3.02 3.40 12.93; Ti55 1.63 5.91 13.40; Ti57 7.31 0.89 12.99; Ti58 5.78 3.54 13.12; Ti59 4.25 5.87 12.37; Ti60 2.93 8.39 12.90; Ti62 8.80 3.39 12.93; Ti63 7.22 5.98 13.23; Ti64 5.77 8.34 13.16; Ti65 4.36 5.99 14.70; F66 2.48 5.97 15.23; F67 6.13 7.06 14.79; F68 6.62 4.56 14.64", "the path's end": "Ti54 3.03 3.40 12.91; Ti55 1.67 5.91 13.43; Ti57 7.32 0.91 13.00; Ti58 5.77 3.54 13.14; Ti59 4.25 5.88 12.35; Ti60 2.92 8.40 12.89; Ti62 8.82 3.38 12.89; Ti63 7.20 5.96 13.25; Ti64 5.75 8.34 13.15; Ti65 4.44 5.88 14.68; F66 2.56 5.91 15.24; F67 6.18 7.14 14.76; F68 6.24 4.71 14.77"}, "notes_on_the_results": {"doubts": ["This slab's lowest state is magnetic in r²SCAN+rVV10, and more weakly so in RPBE, which wasn't checked against a measurement."]}, "run_times": ["search for an adatom's site with the learned potential PET-MAD and D3(BJ), 2 runs (68 atoms): 342 to 405 s each on 16 vCPUs (AMD EPYC).", "r²SCAN+rVV10 relaxation, with the learned potential PET-MAD choosing the steps, 9 runs (64 to 68 atoms): 328 to 2,956 s each on 32 vCPUs (AMD EPYC, Intel Xeon).", "r²SCAN+rVV10 single point, with a search for lower electronic states, 15 runs (64 to 68 atoms): 297 to 1,294 s each on 32 vCPUs (AMD EPYC, AMD EPYC 9755, Intel Xeon).", "r²SCAN+rVV10 relaxations of a molecule in the DFT code, from several shapes and spins (4 atoms): 275 s on 8 vCPUs (AMD EPYC).", "search for the step's paths with the learned potential PET-MAD and D3(BJ) (68 atoms): 1,842 s on 16 vCPUs (AMD EPYC).", "starts for a second search with the learned potential PET-MAD and D3(BJ) (68 atoms): 221 s on 8 vCPUs (AMD EPYC).", "searches for saddles and their ends with a learned potential, and not DFT, 6 runs (68 atoms): 48 to 73 s each on one shared H100.", "single points on a second search's paths with the learned potential PET-MAD and D3(BJ) (68 atoms): 67 s on 4 vCPUs (Intel Xeon).", "r²SCAN+rVV10 search for saddles and their ends in the DFT code, with the learned potential PET-MAD choosing the steps (68 atoms): 8,561 s on 32 vCPUs (AMD EPYC).", "r²SCAN+rVV10 relaxation of a molecule in the DFT code, with the learned potential PET-MAD choosing the steps, 2 runs (4 atoms): 65 to 90 s each on 8 vCPUs (Intel Xeon).", "r²SCAN+rVV10 single point of a molecule in the DFT code, with a search for lower electronic states, 2 runs (4 atoms): 56 to 57 s each on 8 vCPUs (Intel Xeon).", "rev-vdW-DF2 single point of a molecule in the DFT code, with a search for lower electronic states (4 atoms): 22 s on 8 vCPUs (AMD EPYC).", "RPBE single point of a molecule in the DFT code, with a search for lower electronic states (4 atoms): 13 s on 8 vCPUs (AMD EPYC).", "rev-vdW-DF2 single point, with a search for lower electronic states, 3 runs (68 atoms): 1,345 to 1,824 s each on 32 vCPUs (AMD EPYC, AMD EPYC 9755).", "RPBE single point, with a search for lower electronic states, 3 runs (68 atoms): 510 to 728 s each on 32 vCPUs (Intel Xeon).", "rev-vdW-DF2 single points on 4 structures in the DFT code, with a search for lower electronic states (68 atoms): 3,134 s on 32 vCPUs (Intel Xeon).", "RPBE single points on 4 structures in the DFT code, with a search for lower electronic states (68 atoms): 2,439 s on 32 vCPUs (AMD EPYC 9755).", "r²SCAN+rVV10 force constants by finite differences in the DFT code, 6 runs (64 to 68 atoms): 2,313 to 4,168 s each on 32 vCPUs (AMD EPYC 9755, Intel Xeon).", "r²SCAN+rVV10 force constants by finite differences in the DFT code (4 atoms): 141 s on 8 vCPUs (AMD EPYC).", "search for paths from an adatom's other sides with the learned potential PET-MAD and D3(BJ) (68 atoms): 1,080 s on 16 vCPUs (AMD EPYC).", "relaxations with a learned potential, and not DFT (68 atoms): 1 s on one shared H100.", "r²SCAN+rVV10 rough relaxation of a proposed saddle across its mode in the DFT code, with the learned potential PET-MAD choosing the steps (68 atoms): 849 s on 32 vCPUs (AMD EPYC 9755)."]}